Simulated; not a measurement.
{"formula": "Sr8Ru3N8", "space_group": "C2/m", "property": "band gap", "method": {"name": "HSE06, without phonons or spin–orbit coupling", "program": "dft", "known_error": "In our one test on a magnet of a 4d or 5d metal HSE06's gap was about 2 eV wider than the measured one, and in 44 magnetic insulators of 3d metals it missed by 0.7 eV on average."}, "notes": ["Whether the gap is direct is judged in the zone of the magnetic cell, which is twice as large as the crystal's primitive cell and folds its bands.", "An atomic sphere holds only a third to three quarters of a 4d or 5d ion's spin.", "The remaining notes are on the crystal's structure and ground state.", "r²SCAN can give a metal moments that are too large, or that the real one lacks, and can choose the wrong order."], "caution": "Some of these results are doubtful; see the notes after them.", "values": {"band_gap_eV": 0.13, "gap_type": "direct", "least_direct_gap_eV": 0.13, "sizes_of_the_largest_moments_within_atomic_spheres_μB": {"Ru": 0.42, "N": 0.14}}, "structure": {"cell": {"a": 18.983, "b": 5.312, "c": 7.593, "beta": 105.96}, "sites": [["Sr", "4i", 0.1007, 0, 0.4587], ["Sr", "4i", 0.1669, 0, 0.9699], ["Sr", "4i", 0.3012, 0, 0.6981], ["Sr", "4i", 0.475, 0, 0.2446], ["Ru", "2a", 0, 0, 0], ["Ru", "4i", 0.3135, 0, 0.293], ["N", "4i", 0.0256, 0, 0.7869], ["N", "4i", 0.2216, 0, 0.3337], ["N", "4i", 0.3257, 0, 0.0615], ["N", "4i", 0.4, 0, 0.4977]], "relaxed_in": "r²SCAN", "starting_structure": "a calculated one from the Alexandria database"}, "ground_state": {"method": "r²SCAN", "program": "dft", "energy_above_hull_meV_per_atom": 10, "band_gap_eV": 0.0, "magnetic_order": "antiferromagnetic", "kind_of_order_is_decided_in_this_method": false}, "notes_on_the_results": {"notes": ["HSE06 can hold up moments and open a false gap in a compound of a 4d or 5d metal that is really a metal, as many ruthenates and molybdates are.", "The remaining notes are on the crystal's structure and ground state.", "The magnetic order is undecided, since the lowest states are too close to rank with confidence.", "The ground state leaves out spin–orbit coupling, which is strong on Ru, and can change or remove the moments, and with them the order and any gap."]}, "run_times": {"this_property": ["HSE06 single point with band energies, 3 runs (38 atoms, 12 k-points, spin-polarised): from 2.0 min (bands at 11 k-points) to 3.3 min (bands at 7 k-points) on 32 vCPUs (AMD EPYC), summing to 7.5 min.", "PBEsol+U single point, 3 runs (38 atoms, 6 k-points, spin-polarised): 20 to 40 s each on 4 vCPUs (AMD EPYC), summing to 92 s.", "PBEsol+U search for the lowest filling of the orbitals (38 atoms, 6 k-points, spin-polarised, light settings): 8.6 min on 4 vCPUs (AMD EPYC).", "Together these used 4.6 vCPU-hours."]}}